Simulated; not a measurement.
{"formula": "BaO2", "space_group": "Pnma", "property": "elastic stiffness", "method": {"name": "r²SCAN, from the stresses under strains of about 1% with the atoms relaxed, at 0 K", "program": "dft", "known_error": "In our tests of r²SCAN on semiconductors and insulators without moments, the bulk modulus was typically 6% from the measured one (167 crystals), and the shear modulus 4%, mostly too high (57)."}, "notes": ["The constants are the independent ones, in Voigt's notation, with x along a and y in the plane of a and b.", "The first three moduli are a polycrystal's, as Hill's means of Reuss's and Voigt's bounds, and they give the sound speeds and the Debye temperature. The hydrostatic bulk modulus is a single crystal's, in the limit of zero pressure. The minimum conductivity is Cahill's estimate of what vibrations alone would carry in the same solid fully disordered, at high temperature, and isn't the crystal's.", "An elastically stable crystal can still have unstable vibrations.", "The remaining notes are on the crystal's structure and ground state.", "The gap in r²SCAN is typically 20 to 30% too narrow, by our tests."], "structure": {"cell": {"a": 8.6, "b": 5.367, "c": 4.332}, "sites": [["Ba", "4c", 0.1238, 0.25, 0.1607], ["O", "4c", 0.3124, 0.25, 0.6013], ["O", "4c", 0.4293, 0.25, 0.8481]], "relaxed_in": "r²SCAN", "starting_structure": "a guess, made by putting other elements into another crystal's structure, and relaxing or resizing it with learned potentials"}, "values": {"bulk_modulus_GPa": 66.5, "shear_modulus_GPa": 36.7, "young_modulus_GPa": 93.0, "poisson_ratio": 0.27, "elastically_stable": true, "elastic_constants_GPa": {"C11": 103, "C12": 44.3, "C13": 44.2, "C22": 146, "C23": 36.2, "C33": 105, "C44": 27.3, "C55": 49.7, "C66": 35.6}, "density_g_per_cm3": 5.62, "hydrostatic_bulk_modulus_GPa": 65.9, "bulk_modulus_bounds_GPa": [65.9, 67.0], "shear_modulus_bounds_GPa": [35.6, 37.8], "universal_anisotropy_index": 0.32, "bulk_over_shear_modulus": 1.81, "young_moduli_along_x_y_z_GPa": [77.7, 123, 84.1], "linear_compressibilities_along_x_y_z_per_TPa": [5.63, 3.7, 5.85], "longitudinal_sound_speed_km_per_s": 4.53, "transverse_sound_speed_km_per_s": 2.55, "mean_sound_speed_km_per_s": 2.84, "debye_temperature_K": 331, "minimum_lattice_thermal_conductivity_W_per_m_K": 0.82}, "measured": ["Measured on BaO2 (I4/mmm): bulk modulus 105 GPa.", "Measured on BaO2 (tetragonal, I4/mmm): density 5.43 g/cm³."], "ground_state": {"method": "r²SCAN", "program": "dft", "energy_above_hull_meV_per_atom": 23, "magnetic_order": "none"}, "notes_on_the_results": {"notes": ["The remaining notes are on the crystal's structure and ground state.", "The crystal lies 23 meV per atom above another structure of this formula, a measured one (COD 9013413) in space group I4/mmm."]}, "run_times": {"this_property": ["r²SCAN relaxation in a fixed cell for the elastic constants, 7 runs (12 atoms, 108 k-points): from 5 s (1 step) to 13 s (4 steps) on 16 vCPUs (AMD EPYC), summing to 70 s."]}}